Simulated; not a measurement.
{"material": "amorphous Ga₅₃Zn₃₃W₁₄ oxide", "nominal_atomic_percent": {"Ga": 20.83, "O": 60.71, "W": 5.5, "Zn": 12.97}, "how_its_cells_were_made": "The learned potential PET-MAD-S 1.6 cooled 6 melts of about 99 atoms (starting temperature 2900 to 3100 K) at 63 to 69 K/ps, with its pressure corrected to DFT's, to 45% of their starting temperature, and then to 300 K in a few ps. VASP, in r²SCAN+rVV10 without spin, then relaxed each glass's atoms and volume at 0 K. Springs kept the hot anions from pairing. So fast a quench leaves more disorder than a real glass has, and the composition may really crystallise or unmix.", "cell": "Number 4 of 6. One cell's values scatter about the glass's.", "atoms_in_the_cell": {"Ga": 20, "O": 61, "W": 6, "Zn": 13}, "structure": {"method": "A learned potential's quench, last relaxed in r²SCAN+rVV10 by our DFT code.", "cubic_cell_side_angstrom": 10.904, "positions_angstrom": {"Ga": [[7.51, 10.56, 4.1], [5.01, 0.79, 1.98], [7.3, 5.58, 4.43], [5.33, 5.89, 6.86], [0.31, 0.24, 9.69], [5.97, 1.6, 10.31], [9.34, 1.07, 6.03], [1.17, 3.26, 9.24], [4.65, 5.9, 1.54], [10.77, 7.2, 5.92], [4.26, 7.05, 9.61], [2.0, 9.97, 1.51], [8.09, 10.7, 9.26], [8.92, 10.57, 1.19], [8.72, 9.34, 6.79], [2.96, 1.19, 9.97], [7.71, 5.78, 1.19], [10.38, 9.43, 3.86], [5.69, 8.52, 5.67], [3.92, 4.29, 9.66]], "O": [[10.82, 4.28, 3.66], [0.31, 5.48, 6.4], [1.36, 1.44, 8.84], [2.72, 3.0, 10.63], [7.53, 10.06, 0.16], [4.4, 0.78, 0.12], [10.57, 7.61, 4.18], [7.8, 1.22, 4.99], [3.75, 5.29, 3.01], [8.58, 5.27, 8.35], [0.53, 9.51, 8.82], [10.8, 6.36, 1.55], [5.53, 7.51, 1.71], [4.14, 8.56, 4.52], [7.39, 9.19, 5.39], [5.02, 5.62, 8.71], [7.77, 8.98, 8.47], [9.92, 10.16, 5.47], [5.44, 3.24, 9.71], [2.28, 3.44, 5.05], [5.99, 10.55, 3.11], [4.89, 2.22, 5.73], [6.42, 0.48, 8.94], [10.82, 1.79, 5.13], [9.61, 7.77, 7.17], [9.55, 0.54, 10.28], [3.58, 10.35, 2.36], [7.98, 6.98, 10.78], [1.66, 0.15, 0.09], [6.49, 4.42, 6.82], [8.04, 2.7, 9.86], [2.57, 7.36, 8.78], [8.88, 5.46, 5.46], [3.16, 9.95, 7.88], [2.74, 0.44, 5.58], [9.05, 0.17, 7.62], [5.03, 8.59, 10.03], [3.87, 1.48, 8.27], [6.44, 3.97, 4.05], [6.0, 6.68, 5.07], [8.85, 9.96, 2.94], [10.85, 3.12, 10.67], [3.8, 5.41, 5.88], [2.47, 4.3, 8.47], [3.66, 5.77, 10.88], [6.13, 4.86, 1.16], [1.47, 2.14, 2.6], [1.48, 8.24, 6.26], [8.78, 2.95, 6.55], [1.11, 9.87, 3.14], [10.22, 9.15, 0.79], [10.75, 7.02, 9.72], [1.92, 8.25, 0.68], [8.76, 4.18, 1.19], [8.12, 6.24, 2.92], [5.24, 7.79, 7.28], [9.33, 1.47, 1.67], [6.58, 1.69, 1.19], [10.76, 3.67, 7.99], [5.33, 10.43, 6.51], [4.4, 2.44, 2.71]], "W": [[0.22, 7.66, 0.41], [9.21, 2.69, 0.32], [0.88, 2.88, 4.1], [4.14, 0.85, 6.61], [1.9, 8.76, 7.93], [9.52, 4.54, 7.01]], "Zn": [[6.29, 3.27, 2.24], [6.8, 4.12, 8.7], [2.73, 9.95, 4.25], [2.95, 2.88, 1.58], [4.3, 3.8, 4.35], [8.78, 7.26, 8.98], [2.17, 4.85, 6.68], [6.85, 2.84, 5.64], [6.62, 8.37, 0.24], [3.97, 6.62, 4.36], [4.97, 8.95, 2.71], [5.75, 9.44, 8.45], [9.99, 5.99, 3.3]]}}, "density": {"method": "The volume that VASP's r²SCAN+rVV10 gave after the learned potential's quench.", "known_error": "It was 4% from the measured density (root mean square) in 45 oxide glasses and dense films.", "g_per_cm3": 5.54}, "thermal_conductivity": {"method": "Calculated by the harmonic theory of Allen and Feldman, in r²SCAN+rVV10 without spin, by our plane-wave PAW DFT code. That relaxed the cell's atoms again at its volume, to 0.003 eV/Å, and found its force constants by perturbation theory, at 500 eV and Γ. They were interpolated to 4×4×4 wavevectors, with the long-ranged forces of the Born charges. A mode's diffusivity sums its couplings to the others by the heat flux, and we gave that sum's delta function a Gaussian's standard deviation of 1 meV, which is four spacings of the lower half of the modes. The modes have Bose–Einstein statistics, and the structure is frozen at every temperature. Anharmonicity, the long free paths of sound waves, any electrons' heat and a film's interfaces are left out.", "known_error": "It usually reads low, and it failed its check on films. For about 55 bulk oxide glasses at room temperature, it gave a median 0.8 of the measured value, and 0.65 to 1.1 for eight in ten. About a quarter of those were measured as diffusivities, which we multiplied by our own heat capacities. For 19 oxide and nitride films the median was 0.8 too, but that range was 0.5 to 1.6, and it predicted the changes between one laboratory's films no better than assuming none. In–Zn and In–Ga–Zn oxides read 0.45 to 0.75, and no oxide of Hf or Zr could be checked. Other temperatures are nearly unchecked, and the cold values can be much lower still, as Si₃N₄'s was at 100 K.", "at_300_k_w_per_m_k": 0.659, "along_x_y_and_z_at_300_k_w_per_m_k": [0.642, 0.677, 0.659], "by_temperature_w_per_m_k": {"100 K": 0.39, "150 K": 0.504, "200 K": 0.576, "250 K": 0.625, "300 K": 0.659, "400 K": 0.703, "500 K": 0.728, "600 K": 0.743}}, "dielectric_response": {"method": "Perturbation theory in r²SCAN+rVV10 by our DFT code, on a shifted 2×2×2 mesh, with the ions' part from the harmonic modes at Γ. One soft mode can dominate that part in a cell.", "known_error": "These weren't themselves checked against measurements. In 356 oxide cells both constants were a median 2% above those of a method in VASP, whose static constant erred by about 25% against measured oxides. That one was 1.6 to 1.8 times too high for five of nine films with much La or Zr, and only 0.4 to 0.6 of the four highest measured constants, those of Nb₂O₅, SrTa₂O₆, LaLuO₃ and a bismuth borate.", "electronic_dielectric_constant": 3.56, "static_dielectric_constant": 9.69, "mean_born_charges_e": {"Ga": 3.02, "O": -1.89, "W": 4.45, "Zn": 2.19}}, "run_times": ["r²SCAN+rVV10 relaxation, perturbation theory with a field and Allen–Feldman sums in our DFT code (100 atoms): 615 s on 16 vCPUs (AMD EPYC)."]}